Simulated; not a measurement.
{"formula": "TiV2W", "space_group": "Fm-3m", "property": "magnetic ordering temperature, exchange couplings and magnons", "method": {"name": "r²SCAN linear response, with a classical Monte Carlo", "program": "The DFT code and UppASD 6.0.2"}, "notes": ["The spins are turned slightly, with all the electrons free to relax, and the energy is mapped on E = −Σ J e·e over pairs of unit vectors, so a positive J favours parallel spins.", "The Curie–Weiss temperature is much rougher than an ordering temperature, and can have the wrong sign where couplings compete.", "A coupling's neighbours are the number of such pairs that an atom of its first site has, on average.", "The values leave out spin–orbit coupling.", "The remaining notes are on the crystal's structure and ground state.", "r²SCAN can give a metal moments that are too large, or that the real one lacks, and can choose the wrong order."], "caution": "Some of these results are doubtful; see the notes after them.", "values": {"curie_temperature_K": 289, "mean_field_temperature_K": 333, "curie_weiss_temperature_K": 333, "model_keeps_the_order": true, "magnon_bandwidth_meV": 264, "mean_spins_with_what_they_induce_μB": {"V": 1.41}, "chief_couplings": [{"pair": "V–V", "distance_Å": 3.11, "neighbours": 6, "J_meV": -5.6}, {"pair": "V–V", "distance_Å": 4.39, "neighbours": 12, "J_meV": 4.0}, {"pair": "V–V", "distance_Å": 5.38, "neighbours": 4, "J_meV": 9.4}, {"pair": "V–V", "distance_Å": 5.38, "neighbours": 4, "J_meV": 5.4}, {"pair": "V–V", "distance_Å": 6.21, "neighbours": 6, "J_meV": -3.5}, {"pair": "V–V", "distance_Å": 6.95, "neighbours": 24, "J_meV": 0.8}, {"pair": "V–V", "distance_Å": 9.32, "neighbours": 12, "J_meV": 1.7}, {"pair": "V–V", "distance_Å": 9.32, "neighbours": 18, "J_meV": -0.1}]}, "structure": {"cell": {"a": 6.214}, "sites": [["Ti", "4a", 0, 0, 0], ["V", "8c", 0.25, 0.25, 0.25], ["W", "4b", 0.5, 0.5, 0.5]], "relaxed_in": "r²SCAN", "starting_structure": "a calculated one from the Alexandria database"}, "ground_state": {"method": "r²SCAN", "program": "dft", "energy_above_hull_meV_per_atom": 24, "magnetic_order": "ferromagnetic"}, "notes_on_the_results": {"notes": ["In this calculation it is a metal. The moments on Ti (0.82 μB) and W (0.31 μB) count as induced, and not as spins. Induced moments are by Hirshfeld's partitioning.", "All of one atom's couplings add up to: V +86.1 meV. The model fades them out between 12 and 24 Å, and each sum is of the faded ones, though the chief couplings are given whole.", "In the model this order is stable against every small turn, so no spiral, canting or other order lies lower.", "Couplings that oppose this order cancel 48% of those that favour it. The Monte Carlo's figure is sensitive to errors in that share.", "The magnons are from linear spin-wave theory without anisotropy, and the stiffness D of ħω = Dq² is 708 meV Å². That is an exchange stiffness A of 13 pJ/m. But the long waves depend too much on distant couplings for that to be given as a value. The higher magnons would be broadened by the electrons' spin flips.", "The response is on a k-mesh of 1,331 points, with a smearing of 0.1 eV.", "A metal's distant couplings converge slowly. In our test on 142 metals of up to 16 atoms, by the force theorem, a k-mesh 1.5 times as fine, with the couplings faded out by 36 Å, changed the mean-field temperature by a median 1%. It changed those stiffnesses and magnon speeds that we would give as values by a median 3%, and one in ten by over 14%, and it reversed the order's stability against small turns in 9 of the metals."]}, "run_times": {"this_property": ["r²SCAN single point (4 atoms, 6×6×6 k-mesh, spin-polarised, light settings): 4 s on 4 vCPUs (AMD EPYC).", "r²SCAN single point with exchange couplings (4 atoms, 11×11×11 k-mesh, spin-polarised): 9.1 min on 4 vCPUs (Intel Xeon).", "UppASD, classical Heisenberg Monte Carlo temperature scan with the model's ground state and spin waves (2 spins and 1,934 couplings per cell, supercells of some thousands of spins): 7.0 min on 4 vCPUs (AMD EPYC).", "Together these used 65 vCPU-minutes."]}}